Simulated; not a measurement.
{"material": "amorphous Hf₀.₆Ga₀.₄O₁.₁N₀.₄₇ on 4H-SiC", "family": "amorphous insulators on GaN and silicon carbide", "design": {"channel": "4H-SiC", "host": "Hf", "guest": "Ga", "share": 0.4, "nitrogen": 0.3}, "what": "one periodic stack of amorphous Hf₀.₆Ga₀.₄O₁.₁N₀.₄₇ and 4H-SiC(0001), with two interfaces", "formula": "Ga16Hf24C120H24N22O51Si120", "method": "Quenched from the melt with the learned potential PET-MAD, and partly relaxed in r²SCAN with the channel's inner planes held. The barriers use this stack's line-up, HSE06 edges for the channel, and dielectric-dependent PBE0 edges for the vibrating glass. The channel is two mirrored halves, whose backs are capped with hydrogen and face each other across a gap.", "check_against_measurements": {"summary": "Barriers for holes were compared with 18 photoemission values from three groups, mostly of simple oxides on GaN. A change of insulator within one group's values was 0.63 eV off, against 1.03 eV for predicting no change, but among the metal oxides alone it was hardly better than predicting no change. Barriers for electrons failed the same check (1.6 eV off, no better than no change), and oxynitrides, the interface's own dipole and the other properties are unchecked.", "properties": {"barrier for holes": {"bar": "missed, with an error in a change of 0.63 eV, where 0.5 was allowed and predicting no change gives 1.03", "least_change_taken_as_resolved": "0.65 eV"}}, "failed": {"barrier for electrons": "an error in a change of 1.63 eV, against a bar of 0.50 and 1.60 for predicting no change"}}, "known_limit": "Against 12 measured cases on GaN and SiC, ten of this method's conduction edges were within about 0.8 eV, as often high as low. MgO's was about 3 eV too low, and that of an oxide of Al and Ti 1.5 eV too high. So a change in the barrier for electrons between insulators was no better than predicting none.", "caveats": ["By our own rule, a cell is partly crystallised if its cations' strongest Bragg peak is over half a perfect crystal's. Glassy ones have 0.15 to 0.4 of it, and some lie between.", "The hybrid's gaps of these glasses can miss those of real films by about 2 eV either way. Silica's is 9.9 eV against a measured 8.9 (Afanas'ev and Stesmans, 2000), and MgO's barriers on GaN are 2.3 eV for holes and 0.1 for electrons, against a measured 1.2 and 2.8 (Supardan and colleagues, 2019)."], "against_photoemission": "This very pair wasn't compared. In the check's HfO₂ on 4H-SiC, the insulator's conduction edge over the channel's valence edge is 0.23 eV above one group's measured value, and the barrier for holes is 0.57 eV above one group's measured value. Nitrogen moves the valence edge, and this design may miss by another amount.", "quench_ps": 13.8, "partly_crystallised": false, "strongest_bragg_peak_of_the_cations": 0.339, "barriers_ev": {"electrons": 0.323, "holes": 0.853}, "r2scan_gap_at_one_k_point_ev": 2.797, "largest_force_left_ev_angstrom": 0.126, "structure_from_learned_potential": {"lattice_angstrom": [[9.228, 5.328, 0.0], [-9.228, 5.328, 0.0], [0.0, 0.0, 43.503]], "sites_fractional": [["Si", 0.9985, 0.4986, 0.6309], ["Si", 0.1677, 0.8329, 0.6302], ["Si", 0.0006, 0.9999, 0.6296], ["Si", 0.1672, 0.336, 0.6313], ["Si", 0.3356, 0.6667, 0.6303], ["Si", 0.3346, 0.167, 0.6292], ["Si", 0.4988, 0.499, 0.6309], ["Si", 0.6664, 0.8344, 0.6292], ["Si", 0.502, 0.0018, 0.6306], ["Si", 0.6653, 0.3354, 0.6317], ["Si", 0.832, 0.6652, 0.6304], ["Si", 0.8333, 0.1665, 0.6308], ["C", 0.1678, 0.6658, 0.6165], ["C", 0.3347, 0.9999, 0.616], ["C", 0.1668, 0.1678, 0.6162], ["C", 0.3335, 0.5004, 0.6158], ["C", 0.4998, 0.8343, 0.6158], ["C", 0.5001, 0.3343, 0.6156], ["C", 0.666, 0.6667, 0.6163], ["C", 0.8337, 0.0005, 0.616], ["C", 0.6676, 0.1682, 0.6164], ["C", 0.8327, 0.5002, 0.6161], ["C", 0.9998, 0.8328, 0.6159], ["C", 0.9993, 0.3321, 0.6161], ["Si", 0.1668, 0.6662, 0.5725], ["Si", 0.3338, 0.0, 0.5722], ["Si", 0.1667, 0.1671, 0.5723], ["Si", 0.3331, 0.4998, 0.5723], ["Si", 0.4996, 0.8334, 0.5721], ["Si", 0.5003, 0.3338, 0.5723], ["Si", 0.6664, 0.6663, 0.5723], ["Si", 0.8334, 0.0003, 0.5721], ["Si", 0.667, 0.1674, 0.5726], ["Si", 0.8331, 0.4998, 0.5725], ["Si", 0.9998, 0.833, 0.5722], ["Si", 0.9997, 0.333, 0.5725], ["C", 0.1667, 0.5, 0.5577], ["C", 0.3333, 0.8333, 0.5577], ["C", 0.1667, 1.0, 0.5577], ["C", 0.3333, 0.3333, 0.5577], ["C", 0.5, 0.6667, 0.5577], ["C", 0.5, 0.1667, 0.5577], ["C", 0.6667, 0.5, 0.5577], ["C", 0.8333, 0.8333, 0.5577], ["C", 0.6667, 1.0, 0.5577], ["C", 0.8333, 0.3333, 0.5577], ["C", 0.0, 0.6667, 0.5577], ["C", 0.0, 0.1667, 0.5577], ["Si", 0.1667, 0.5, 0.5142], ["Si", 0.3333, 0.8333, 0.5142], ["Si", 0.1667, 1.0, 0.5142], ["Si", 0.3333, 0.3333, 0.5142], ["Si", 0.5, 0.6667, 0.5142], ["Si", 0.5, 0.1667, 0.5142], ["Si", 0.6667, 0.5, 0.5142], ["Si", 0.8333, 0.8333, 0.5142], ["Si", 0.6667, 1.0, 0.5142], ["Si", 0.8333, 0.3333, 0.5142], ["Si", 0.0, 0.6667, 0.5142], ["Si", 0.0, 0.1667, 0.5142], ["C", 0.1667, 0.6667, 0.4997], ["C", 0.3333, 0.0, 0.4997], ["C", 0.1667, 0.1667, 0.4997], ["C", 0.3333, 0.5, 0.4997], ["C", 0.5, 0.8333, 0.4997], ["C", 0.5, 0.3333, 0.4997], ["C", 0.6667, 0.6667, 0.4997], ["C", 0.8333, 0.0, 0.4997], ["C", 0.6667, 0.1667, 0.4997], ["C", 0.8333, 0.5, 0.4997], ["C", 0.0, 0.8333, 0.4997], ["C", 0.0, 0.3333, 0.4997], ["Si", 0.1667, 0.6667, 0.4563], ["Si", 0.3333, 0.0, 0.4563], ["Si", 0.1667, 0.1667, 0.4563], ["Si", 0.3333, 0.5, 0.4563], ["Si", 0.5, 0.8333, 0.4563], ["Si", 0.5, 0.3333, 0.4563], ["Si", 0.6667, 0.6667, 0.4563], ["Si", 0.8333, 0.0, 0.4563], ["Si", 0.6667, 0.1667, 0.4563], ["Si", 0.8333, 0.5, 0.4563], ["Si", 0.0, 0.8333, 0.4563], ["Si", 0.0, 0.3333, 0.4563], ["C", 1.0, 0.5, 0.442], ["C", 0.1667, 0.8333, 0.442], ["C", 0.0, 0.0, 0.442], ["C", 0.1667, 0.3333, 0.442], ["C", 0.3333, 0.6667, 0.442], ["C", 0.3333, 0.1667, 0.442], ["C", 0.5, 0.5, 0.442], ["C", 0.6667, 0.8333, 0.442], ["C", 0.5, 1.0, 0.442], ["C", 0.6667, 0.3333, 0.442], ["C", 0.8333, 0.6667, 0.442], ["C", 0.8333, 0.1667, 0.442], ["Si", 1.0, 0.5, 0.3984], ["Si", 0.1667, 0.8333, 0.3984], ["Si", 0.0, 0.0, 0.3984], ["Si", 0.1667, 0.3333, 0.3984], ["Si", 0.3333, 0.6667, 0.3984], ["Si", 0.3333, 0.1667, 0.3984], ["Si", 0.5, 0.5, 0.3984], ["Si", 0.6667, 0.8333, 0.3984], ["Si", 0.5, 1.0, 0.3984], ["Si", 0.6667, 0.3333, 0.3984], ["Si", 0.8333, 0.6667, 0.3984], ["Si", 0.8333, 0.1667, 0.3984], ["C", 0.1667, 0.6667, 0.3839], ["C", 0.3333, 0.0, 0.3839], ["C", 0.1667, 0.1667, 0.3839], ["C", 0.3333, 0.5, 0.3839], ["C", 0.5, 0.8333, 0.3839], ["C", 0.5, 0.3333, 0.3839], ["C", 0.6667, 0.6667, 0.3839], ["C", 0.8333, 0.0, 0.3839], ["C", 0.6667, 0.1667, 0.3839], ["C", 0.8333, 0.5, 0.3839], ["C", 0.0, 0.8333, 0.3839], ["C", 0.0, 0.3333, 0.3839], ["H", 0.1667, 0.6667, 0.3593], ["H", 0.3333, 0.0, 0.3593], ["H", 0.1667, 0.1667, 0.3593], ["H", 0.3333, 0.5, 0.3593], ["H", 0.5, 0.8333, 0.3593], ["H", 0.5, 0.3333, 0.3593], ["H", 0.6667, 0.6667, 0.3593], ["H", 0.8333, 0.0, 0.3593], ["H", 0.6667, 0.1667, 0.3593], ["H", 0.8333, 0.5, 0.3593], ["H", 0.0, 0.8333, 0.3593], ["H", 0.0, 0.3333, 0.3593], ["Si", 0.9969, 0.4984, 0.9977], ["Si", 0.1673, 0.8348, 0.9985], ["Si", 0.9978, 0.9995, 0.9991], ["Si", 0.1653, 0.3316, 0.0014], ["Si", 0.3281, 0.6667, 0.0004], ["Si", 0.3307, 0.1636, 0.0016], ["Si", 0.4946, 0.4957, 0.9995], ["Si", 0.6607, 0.8288, 0.0007], ["Si", 0.5044, 0.0024, 0.0014], ["Si", 0.6672, 0.3377, 0.9997], ["Si", 0.8366, 0.6705, 0.9976], ["Si", 0.8346, 0.169, 0.0011], ["C", 0.1628, 0.6661, 0.0134], ["C", 0.3346, 0.9989, 0.0143], ["C", 0.1646, 0.1649, 0.0148], ["C", 0.332, 0.5008, 0.0144], ["C", 0.4971, 0.832, 0.0149], ["C", 0.4974, 0.3326, 0.0142], ["C", 0.664, 0.6633, 0.013], ["C", 0.8294, 0.9977, 0.0138], ["C", 0.6684, 0.1702, 0.0146], ["C", 0.8339, 0.5025, 0.014], ["C", 0.0013, 0.8355, 0.0138], ["C", 0.0, 0.3347, 0.0145], ["Si", 0.1653, 0.6664, 0.0574], ["Si", 0.3331, 0.9993, 0.058], ["Si", 0.166, 0.1659, 0.0581], ["Si", 0.3333, 0.5004, 0.058], ["Si", 0.4993, 0.8329, 0.0583], ["Si", 0.4998, 0.3338, 0.0579], ["Si", 0.6664, 0.6657, 0.0573], ["Si", 0.8327, 0.9993, 0.0577], ["Si", 0.6673, 0.1678, 0.0581], ["Si", 0.8341, 0.5009, 0.0573], ["Si", 0.0004, 0.8334, 0.0573], ["Si", 0.9999, 0.3341, 0.0579], ["C", 0.1667, 0.5, 0.0722], ["C", 0.3333, 0.8333, 0.0722], ["C", 0.1667, 1.0, 0.0722], ["C", 0.3333, 0.3333, 0.0722], ["C", 0.5, 0.6667, 0.0722], ["C", 0.5, 0.1667, 0.0722], ["C", 0.6667, 0.5, 0.0722], ["C", 0.8333, 0.8333, 0.0722], ["C", 0.6667, 1.0, 0.0722], ["C", 0.8333, 0.3333, 0.0722], ["C", 0.0, 0.6667, 0.0722], ["C", 0.0, 0.1667, 0.0722], ["Si", 0.1667, 0.5, 0.1158], ["Si", 0.3333, 0.8333, 0.1158], ["Si", 0.1667, 1.0, 0.1158], ["Si", 0.3333, 0.3333, 0.1158], ["Si", 0.5, 0.6667, 0.1158], ["Si", 0.5, 0.1667, 0.1158], ["Si", 0.6667, 0.5, 0.1158], ["Si", 0.8333, 0.8333, 0.1158], ["Si", 0.6667, 1.0, 0.1158], ["Si", 0.8333, 0.3333, 0.1158], ["Si", 0.0, 0.6667, 0.1158], ["Si", 0.0, 0.1667, 0.1158], ["C", 0.1667, 0.6667, 0.1303], ["C", 0.3333, 0.0, 0.1303], ["C", 0.1667, 0.1667, 0.1303], ["C", 0.3333, 0.5, 0.1303], ["C", 0.5, 0.8333, 0.1303], ["C", 0.5, 0.3333, 0.1303], ["C", 0.6667, 0.6667, 0.1303], ["C", 0.8333, 0.0, 0.1303], ["C", 0.6667, 0.1667, 0.1303], ["C", 0.8333, 0.5, 0.1303], ["C", 0.0, 0.8333, 0.1303], ["C", 0.0, 0.3333, 0.1303], ["Si", 0.1667, 0.6667, 0.1736], ["Si", 0.3333, 0.0, 0.1736], ["Si", 0.1667, 0.1667, 0.1736], ["Si", 0.3333, 0.5, 0.1736], ["Si", 0.5, 0.8333, 0.1736], ["Si", 0.5, 0.3333, 0.1736], ["Si", 0.6667, 0.6667, 0.1736], ["Si", 0.8333, 0.0, 0.1736], ["Si", 0.6667, 0.1667, 0.1736], ["Si", 0.8333, 0.5, 0.1736], ["Si", 0.0, 0.8333, 0.1736], ["Si", 0.0, 0.3333, 0.1736], ["C", 1.0, 0.5, 0.188], ["C", 0.1667, 0.8333, 0.188], ["C", 0.0, 0.0, 0.188], ["C", 0.1667, 0.3333, 0.188], ["C", 0.3333, 0.6667, 0.188], ["C", 0.3333, 0.1667, 0.188], ["C", 0.5, 0.5, 0.188], ["C", 0.6667, 0.8333, 0.188], ["C", 0.5, 1.0, 0.188], ["C", 0.6667, 0.3333, 0.188], ["C", 0.8333, 0.6667, 0.188], ["C", 0.8333, 0.1667, 0.188], ["Si", 1.0, 0.5, 0.2315], ["Si", 0.1667, 0.8333, 0.2315], ["Si", 0.0, 0.0, 0.2315], ["Si", 0.1667, 0.3333, 0.2315], ["Si", 0.3333, 0.6667, 0.2315], ["Si", 0.3333, 0.1667, 0.2315], ["Si", 0.5, 0.5, 0.2315], ["Si", 0.6667, 0.8333, 0.2315], ["Si", 0.5, 1.0, 0.2315], ["Si", 0.6667, 0.3333, 0.2315], ["Si", 0.8333, 0.6667, 0.2315], ["Si", 0.8333, 0.1667, 0.2315], ["C", 0.1667, 0.6667, 0.246], ["C", 0.3333, 0.0, 0.246], ["C", 0.1667, 0.1667, 0.246], ["C", 0.3333, 0.5, 0.246], ["C", 0.5, 0.8333, 0.246], ["C", 0.5, 0.3333, 0.246], ["C", 0.6667, 0.6667, 0.246], ["C", 0.8333, 0.0, 0.246], ["C", 0.6667, 0.1667, 0.246], ["C", 0.8333, 0.5, 0.246], ["C", 0.0, 0.8333, 0.246], ["C", 0.0, 0.3333, 0.246], ["H", 0.1667, 0.6667, 0.2706], ["H", 0.3333, 0.0, 0.2706], ["H", 0.1667, 0.1667, 0.2706], ["H", 0.3333, 0.5, 0.2706], ["H", 0.5, 0.8333, 0.2706], ["H", 0.5, 0.3333, 0.2706], ["H", 0.6667, 0.6667, 0.2706], ["H", 0.8333, 0.0, 0.2706], ["H", 0.6667, 0.1667, 0.2706], ["H", 0.8333, 0.5, 0.2706], ["H", 0.0, 0.8333, 0.2706], ["H", 0.0, 0.3333, 0.2706], ["O", 0.5454, 0.0222, 0.8438], ["Hf", 0.2475, 0.1488, 0.8727], ["Hf", 0.3765, 0.0103, 0.9331], ["O", 0.1606, 0.6541, 0.7323], ["Hf", 0.6377, 0.6704, 0.8781], ["N", 0.8487, 0.6807, 0.9586], ["O", 0.4709, 0.4861, 0.9602], ["Ga", 0.2749, 0.481, 0.8847], ["O", 0.6571, 0.8399, 0.6675], ["O", 0.3212, 0.1322, 0.7879], ["O", 0.1595, 0.8156, 0.7799], ["O", 0.8341, 0.0001, 0.7227], ["Ga", 0.8733, 0.4355, 0.8169], ["Hf", 0.6538, 0.988, 0.7012], ["Hf", 0.6109, 0.9206, 0.8065], ["N", 0.6796, 0.7844, 0.7858], ["O", 0.5395, 0.7731, 0.8454], ["Hf", 0.0773, 0.7613, 0.8656], ["O", 0.5231, 0.0101, 0.9633], ["N", 0.9989, 0.4891, 0.6701], ["O", 0.0737, 0.9564, 0.9003], ["O", 0.8433, 0.1713, 0.9629], ["Hf", 0.4975, 0.6453, 0.7591], ["Hf", 0.7135, 0.0061, 0.9331], ["O", 0.6452, 0.2878, 0.8524], ["O", 0.7363, 0.8574, 0.9057], ["O", 0.9927, 0.6634, 0.9066], ["Ga", 0.4297, 0.443, 0.8254], ["N", 0.6612, 0.3392, 0.671], ["O", 0.1904, 0.9598, 0.8443], ["O", 0.3507, 0.9958, 0.7267], ["Ga", 0.5913, 0.3216, 0.8897], ["N", 0.8231, 0.4687, 0.7276], ["N", 0.3933, 0.7275, 0.7872], ["N", 0.1765, 0.1749, 0.7225], ["Hf", 0.6704, 0.5038, 0.7041], ["O", 0.3997, 0.266, 0.8411], ["N", 0.4506, 0.657, 0.9001], ["O", 0.9376, 0.6244, 0.8333], ["O", 0.9889, 0.4635, 0.7778], ["Ga", 0.8268, 0.3549, 0.6919], ["O", 0.1374, 0.2863, 0.7821], ["N", 0.2172, 0.2979, 0.9045], ["O", 0.854, 0.6659, 0.774], ["N", 0.1804, 0.8451, 0.958], ["O", 0.0045, 0.3326, 0.7239], ["Ga", 0.3364, 0.2977, 0.9364], ["Ga", 0.0096, 0.852, 0.9409], ["O", 0.3259, 0.6677, 0.962], ["Ga", 0.474, 0.6525, 0.9423], ["O", 0.6688, 0.3514, 0.9626], ["Ga", 0.3045, 0.632, 0.8225], ["Hf", 0.7831, 0.2879, 0.7577], ["O", 0.0749, 0.1384, 0.8506], ["O", 0.1628, 0.8337, 0.6677], ["O", 0.3409, 0.1703, 0.6672], ["Hf", 0.3161, 0.2707, 0.7569], ["Hf", 0.031, 0.3198, 0.9307], ["O", 0.6219, 0.5717, 0.8371], ["Ga", 0.1456, 0.9619, 0.7994], ["Ga", 0.9812, 0.6375, 0.7478], ["N", 0.8802, 0.1452, 0.9035], ["Hf", 0.0163, 0.1643, 0.6995], ["N", 0.9953, 0.4889, 0.9575], ["Ga", 0.1485, 0.6631, 0.9346], ["Ga", 0.0085, 0.8315, 0.6851], ["O", 0.6368, 0.8193, 0.9622], ["Hf", 0.811, 0.7261, 0.8132], ["Hf", 0.3308, 0.8471, 0.7559], ["O", 0.7929, 0.1116, 0.7848], ["O", 0.1673, 0.323, 0.9637], ["Hf", 0.8418, 0.8471, 0.7507], ["N", 0.9641, 0.9484, 0.7954], ["N", 0.4109, 0.1881, 0.9066], ["O", 0.982, 0.8048, 0.7259], ["O", 0.8352, 0.6726, 0.6689], ["N", 0.4983, 0.4997, 0.6709], ["N", 0.6697, 0.1671, 0.7202], ["Hf", 0.7652, 0.1927, 0.8665], ["O", 0.2971, 0.4934, 0.7353], ["O", 0.7648, 0.3254, 0.9042], ["Hf", 0.4403, 0.8424, 0.8746], ["O", 0.6538, 0.5143, 0.9017], ["O", 0.4453, 0.4601, 0.7832], ["O", 0.331, 0.1566, 0.9634], ["O", 0.2453, 0.7265, 0.8507], ["Hf", 0.4806, 0.1547, 0.7003], ["Hf", 0.8185, 0.5017, 0.9338], ["N", 0.4787, 0.3301, 0.7231], ["N", 0.1709, 0.3407, 0.6713], ["O", 0.2778, 0.8382, 0.9033], ["O", 0.4971, 0.8159, 0.7259], ["O", 0.4968, 0.0093, 0.7852], ["N", 0.2839, 0.4708, 0.8419], ["O", 0.8309, 0.1561, 0.6694], ["O", 0.8562, 0.7922, 0.8601], ["O", 0.5113, 0.007, 0.6689], ["O", 0.9993, 0.9936, 0.6683], ["Ga", 0.5293, 0.673, 0.69], ["O", 0.5598, 0.0041, 0.9062], ["Hf", 0.1677, 0.5279, 0.6959], ["Hf", 0.9696, 0.1657, 0.8123], ["Hf", 0.5124, 0.1739, 0.8141], ["N", 0.6497, 0.6729, 0.7247], ["O", 0.345, 0.6637, 0.6694], ["O", 0.7916, 0.0185, 0.8437], ["Hf", 0.9143, 0.995, 0.8787], ["Ga", 0.1243, 0.4248, 0.7589], ["N", 0.9235, 0.3122, 0.8375], ["Ga", 0.3297, 0.3205, 0.6904], ["N", 0.6904, 0.3284, 0.7933], ["O", 0.1395, 0.51, 0.9074], ["O", 0.993, 0.9986, 0.9615]]}, "structure_after_r2scan": {"lattice_angstrom": [[9.228, 5.328, 0.0], [-9.228, 5.328, 0.0], [0.0, 0.0, 43.503]], "sites_fractional": [["Si", 0.9989, 0.4977, 0.6308], ["Si", 0.1678, 0.8323, 0.6299], ["Si", 0.0004, 0.9985, 0.6295], ["Si", 0.1673, 0.3345, 0.6311], ["Si", 0.3346, 0.6658, 0.6298], ["Si", 0.3347, 0.1662, 0.629], ["Si", 0.4991, 0.4996, 0.6309], ["Si", 0.6663, 0.8333, 0.6288], ["Si", 0.5025, 0.0008, 0.6302], ["Si", 0.6653, 0.3342, 0.6313], ["Si", 0.8325, 0.6647, 0.6301], ["Si", 0.8336, 0.1655, 0.6304], ["C", 0.1674, 0.6655, 0.6161], ["C", 0.335, 0.9993, 0.6159], ["C", 0.1667, 0.1665, 0.6161], ["C", 0.3334, 0.4996, 0.6156], ["C", 0.4998, 0.8334, 0.6155], ["C", 0.4999, 0.334, 0.6155], ["C", 0.6666, 0.6663, 0.616], ["C", 0.8339, 0.9994, 0.6158], ["C", 0.668, 0.1675, 0.6161], ["C", 0.833, 0.4995, 0.6159], ["C", 0.9998, 0.8321, 0.6156], ["C", 0.9996, 0.3313, 0.6159], ["Si", 0.1666, 0.6661, 0.5724], ["Si", 0.3339, 0.9998, 0.5722], ["Si", 0.1666, 0.167, 0.5723], ["Si", 0.3331, 0.4995, 0.5723], ["Si", 0.4995, 0.8332, 0.572], ["Si", 0.5002, 0.3338, 0.5723], ["Si", 0.6664, 0.6661, 0.5723], ["Si", 0.8335, 0.0001, 0.5721], ["Si", 0.6671, 0.1672, 0.5725], ["Si", 0.8332, 0.4997, 0.5725], ["Si", 0.9997, 0.8328, 0.5721], ["Si", 0.9999, 0.3329, 0.5725], ["C", 0.1667, 0.5, 0.5577], ["C", 0.3333, 0.8333, 0.5577], ["C", 0.1667, 1.0, 0.5577], ["C", 0.3333, 0.3333, 0.5577], ["C", 0.5, 0.6667, 0.5577], ["C", 0.5, 0.1667, 0.5577], ["C", 0.6667, 0.5, 0.5577], ["C", 0.8333, 0.8333, 0.5577], ["C", 0.6667, 1.0, 0.5577], ["C", 0.8333, 0.3333, 0.5577], ["C", 0.0, 0.6667, 0.5577], ["C", 0.0, 0.1667, 0.5577], ["Si", 0.1667, 0.5, 0.5142], ["Si", 0.3333, 0.8333, 0.5142], ["Si", 0.1667, 1.0, 0.5142], ["Si", 0.3333, 0.3333, 0.5142], ["Si", 0.5, 0.6667, 0.5142], ["Si", 0.5, 0.1667, 0.5142], ["Si", 0.6667, 0.5, 0.5142], ["Si", 0.8333, 0.8333, 0.5142], ["Si", 0.6667, 1.0, 0.5142], ["Si", 0.8333, 0.3333, 0.5142], ["Si", 0.0, 0.6667, 0.5142], ["Si", 0.0, 0.1667, 0.5142], ["C", 0.1667, 0.6667, 0.4997], ["C", 0.3333, 0.0, 0.4997], ["C", 0.1667, 0.1667, 0.4997], ["C", 0.3333, 0.5, 0.4997], ["C", 0.5, 0.8333, 0.4997], ["C", 0.5, 0.3333, 0.4997], ["C", 0.6667, 0.6667, 0.4997], ["C", 0.8333, 0.0, 0.4997], ["C", 0.6667, 0.1667, 0.4997], ["C", 0.8333, 0.5, 0.4997], ["C", 0.0, 0.8333, 0.4997], ["C", 0.0, 0.3333, 0.4997], ["Si", 0.1667, 0.6667, 0.4563], ["Si", 0.3333, 0.0, 0.4563], ["Si", 0.1667, 0.1667, 0.4563], ["Si", 0.3333, 0.5, 0.4563], ["Si", 0.5, 0.8333, 0.4563], ["Si", 0.5, 0.3333, 0.4563], ["Si", 0.6667, 0.6667, 0.4563], ["Si", 0.8333, 0.0, 0.4563], ["Si", 0.6667, 0.1667, 0.4563], ["Si", 0.8333, 0.5, 0.4563], ["Si", 0.0, 0.8333, 0.4563], ["Si", 0.0, 0.3333, 0.4563], ["C", 1.0, 0.5, 0.442], ["C", 0.1667, 0.8333, 0.442], ["C", 0.0, 0.0, 0.442], ["C", 0.1667, 0.3333, 0.442], ["C", 0.3333, 0.6667, 0.442], ["C", 0.3333, 0.1667, 0.442], ["C", 0.5, 0.5, 0.442], ["C", 0.6667, 0.8333, 0.442], ["C", 0.5, 1.0, 0.442], ["C", 0.6667, 0.3333, 0.442], ["C", 0.8333, 0.6667, 0.442], ["C", 0.8333, 0.1667, 0.442], ["Si", 1.0, 0.5, 0.3984], ["Si", 0.1667, 0.8333, 0.3984], ["Si", 0.0, 0.0, 0.3984], ["Si", 0.1667, 0.3333, 0.3984], ["Si", 0.3333, 0.6667, 0.3984], ["Si", 0.3333, 0.1667, 0.3984], ["Si", 0.5, 0.5, 0.3984], ["Si", 0.6667, 0.8333, 0.3984], ["Si", 0.5, 1.0, 0.3984], ["Si", 0.6667, 0.3333, 0.3984], ["Si", 0.8333, 0.6667, 0.3984], ["Si", 0.8333, 0.1667, 0.3984], ["C", 0.1667, 0.6667, 0.3839], ["C", 0.3333, 0.0, 0.3839], ["C", 0.1667, 0.1667, 0.3839], ["C", 0.3333, 0.5, 0.3839], ["C", 0.5, 0.8333, 0.3839], ["C", 0.5, 0.3333, 0.3839], ["C", 0.6667, 0.6667, 0.3839], ["C", 0.8333, 0.0, 0.3839], ["C", 0.6667, 0.1667, 0.3839], ["C", 0.8333, 0.5, 0.3839], ["C", 0.0, 0.8333, 0.3839], ["C", 0.0, 0.3333, 0.3839], ["H", 0.1667, 0.6667, 0.3593], ["H", 0.3333, 0.0, 0.3593], ["H", 0.1667, 0.1667, 0.3593], ["H", 0.3333, 0.5, 0.3593], ["H", 0.5, 0.8333, 0.3593], ["H", 0.5, 0.3333, 0.3593], ["H", 0.6667, 0.6667, 0.3593], ["H", 0.8333, 0.0, 0.3593], ["H", 0.6667, 0.1667, 0.3593], ["H", 0.8333, 0.5, 0.3593], ["H", 0.0, 0.8333, 0.3593], ["H", 0.0, 0.3333, 0.3593], ["Si", 0.9967, 0.4971, 0.9979], ["Si", 0.1689, 0.835, 0.9982], ["Si", 0.9987, 0.9997, 0.9988], ["Si", 0.1655, 0.3316, 0.0013], ["Si", 0.3292, 0.6664, 0.0006], ["Si", 0.3312, 0.1639, 0.0012], ["Si", 0.4952, 0.4961, 0.9995], ["Si", 0.6616, 0.8294, 0.0006], ["Si", 0.5049, 0.0024, 0.0012], ["Si", 0.6674, 0.3377, 0.9996], ["Si", 0.837, 0.671, 0.9975], ["Si", 0.8353, 0.1689, 0.0009], ["C", 0.1634, 0.666, 0.0133], ["C", 0.3353, 0.9994, 0.0142], ["C", 0.1652, 0.1651, 0.0147], ["C", 0.3324, 0.5007, 0.0144], ["C", 0.4978, 0.8323, 0.0149], ["C", 0.4978, 0.3326, 0.014], ["C", 0.6647, 0.6639, 0.0129], ["C", 0.8304, 0.998, 0.0137], ["C", 0.6689, 0.1704, 0.0144], ["C", 0.8339, 0.5024, 0.0139], ["C", 0.0025, 0.8358, 0.0137], ["C", 0.0002, 0.3341, 0.0147], ["Si", 0.1653, 0.6664, 0.0573], ["Si", 0.3331, 0.9994, 0.0578], ["Si", 0.166, 0.1658, 0.0579], ["Si", 0.3333, 0.5002, 0.0579], ["Si", 0.4994, 0.833, 0.0581], ["Si", 0.4998, 0.3337, 0.0578], ["Si", 0.6664, 0.6657, 0.0572], ["Si", 0.8328, 0.9993, 0.0576], ["Si", 0.6674, 0.1678, 0.0579], ["Si", 0.834, 0.5008, 0.0572], ["Si", 0.0007, 0.8335, 0.0572], ["Si", 0.9998, 0.3339, 0.0579], ["C", 0.1667, 0.5, 0.0722], ["C", 0.3333, 0.8333, 0.0722], ["C", 0.1667, 1.0, 0.0722], ["C", 0.3333, 0.3333, 0.0722], ["C", 0.5, 0.6667, 0.0722], ["C", 0.5, 0.1667, 0.0722], ["C", 0.6667, 0.5, 0.0722], ["C", 0.8333, 0.8333, 0.0722], ["C", 0.6667, 1.0, 0.0722], ["C", 0.8333, 0.3333, 0.0722], ["C", 0.0, 0.6667, 0.0722], ["C", 0.0, 0.1667, 0.0722], ["Si", 0.1667, 0.5, 0.1158], ["Si", 0.3333, 0.8333, 0.1158], ["Si", 0.1667, 1.0, 0.1158], ["Si", 0.3333, 0.3333, 0.1158], ["Si", 0.5, 0.6667, 0.1158], ["Si", 0.5, 0.1667, 0.1158], ["Si", 0.6667, 0.5, 0.1158], ["Si", 0.8333, 0.8333, 0.1158], ["Si", 0.6667, 1.0, 0.1158], ["Si", 0.8333, 0.3333, 0.1158], ["Si", 0.0, 0.6667, 0.1158], ["Si", 0.0, 0.1667, 0.1158], ["C", 0.1667, 0.6667, 0.1303], ["C", 0.3333, 0.0, 0.1303], ["C", 0.1667, 0.1667, 0.1303], ["C", 0.3333, 0.5, 0.1303], ["C", 0.5, 0.8333, 0.1303], ["C", 0.5, 0.3333, 0.1303], ["C", 0.6667, 0.6667, 0.1303], ["C", 0.8333, 0.0, 0.1303], ["C", 0.6667, 0.1667, 0.1303], ["C", 0.8333, 0.5, 0.1303], ["C", 0.0, 0.8333, 0.1303], ["C", 0.0, 0.3333, 0.1303], ["Si", 0.1667, 0.6667, 0.1736], ["Si", 0.3333, 0.0, 0.1736], ["Si", 0.1667, 0.1667, 0.1736], ["Si", 0.3333, 0.5, 0.1736], ["Si", 0.5, 0.8333, 0.1736], ["Si", 0.5, 0.3333, 0.1736], ["Si", 0.6667, 0.6667, 0.1736], ["Si", 0.8333, 0.0, 0.1736], ["Si", 0.6667, 0.1667, 0.1736], ["Si", 0.8333, 0.5, 0.1736], ["Si", 0.0, 0.8333, 0.1736], ["Si", 0.0, 0.3333, 0.1736], ["C", 1.0, 0.5, 0.188], ["C", 0.1667, 0.8333, 0.188], ["C", 0.0, 0.0, 0.188], ["C", 0.1667, 0.3333, 0.188], ["C", 0.3333, 0.6667, 0.188], ["C", 0.3333, 0.1667, 0.188], ["C", 0.5, 0.5, 0.188], ["C", 0.6667, 0.8333, 0.188], ["C", 0.5, 1.0, 0.188], ["C", 0.6667, 0.3333, 0.188], ["C", 0.8333, 0.6667, 0.188], ["C", 0.8333, 0.1667, 0.188], ["Si", 1.0, 0.5, 0.2315], ["Si", 0.1667, 0.8333, 0.2315], ["Si", 0.0, 0.0, 0.2315], ["Si", 0.1667, 0.3333, 0.2315], ["Si", 0.3333, 0.6667, 0.2315], ["Si", 0.3333, 0.1667, 0.2315], ["Si", 0.5, 0.5, 0.2315], ["Si", 0.6667, 0.8333, 0.2315], ["Si", 0.5, 1.0, 0.2315], ["Si", 0.6667, 0.3333, 0.2315], ["Si", 0.8333, 0.6667, 0.2315], ["Si", 0.8333, 0.1667, 0.2315], ["C", 0.1667, 0.6667, 0.246], ["C", 0.3333, 0.0, 0.246], ["C", 0.1667, 0.1667, 0.246], ["C", 0.3333, 0.5, 0.246], ["C", 0.5, 0.8333, 0.246], ["C", 0.5, 0.3333, 0.246], ["C", 0.6667, 0.6667, 0.246], ["C", 0.8333, 0.0, 0.246], ["C", 0.6667, 0.1667, 0.246], ["C", 0.8333, 0.5, 0.246], ["C", 0.0, 0.8333, 0.246], ["C", 0.0, 0.3333, 0.246], ["H", 0.1667, 0.6667, 0.2706], ["H", 0.3333, 0.0, 0.2706], ["H", 0.1667, 0.1667, 0.2706], ["H", 0.3333, 0.5, 0.2706], ["H", 0.5, 0.8333, 0.2706], ["H", 0.5, 0.3333, 0.2706], ["H", 0.6667, 0.6667, 0.2706], ["H", 0.8333, 0.0, 0.2706], ["H", 0.6667, 0.1667, 0.2706], ["H", 0.8333, 0.5, 0.2706], ["H", 0.0, 0.8333, 0.2706], ["H", 0.0, 0.3333, 0.2706], ["O", 0.5512, 0.022, 0.8429], ["Hf", 0.253, 0.1499, 0.8728], ["Hf", 0.3807, 0.0129, 0.9328], ["O", 0.164, 0.6408, 0.7343], ["Hf", 0.6425, 0.6745, 0.8774], ["N", 0.8521, 0.6822, 0.9585], ["O", 0.4736, 0.4877, 0.9602], ["Ga", 0.2805, 0.4838, 0.8852], ["O", 0.6584, 0.8382, 0.6671], ["O", 0.3288, 0.1366, 0.7873], ["O", 0.1728, 0.8212, 0.7806], ["O", 0.8342, 0.994, 0.7217], ["Ga", 0.8811, 0.44, 0.8163], ["Hf", 0.6538, 0.9841, 0.7007], ["Hf", 0.6221, 0.9229, 0.8062], ["N", 0.6899, 0.7856, 0.7856], ["O", 0.5474, 0.7747, 0.8454], ["Hf", 0.0919, 0.7646, 0.8663], ["O", 0.5224, 0.0083, 0.9632], ["N", 0.0013, 0.4878, 0.6701], ["O", 0.0802, 0.9611, 0.9002], ["O", 0.8455, 0.1717, 0.9628], ["Hf", 0.5083, 0.6412, 0.7596], ["Hf", 0.7177, 0.0075, 0.9328], ["O", 0.6499, 0.2865, 0.852], ["O", 0.7414, 0.8607, 0.9054], ["O", 0.9994, 0.6673, 0.9073], ["Ga", 0.439, 0.441, 0.8258], ["N", 0.6619, 0.3373, 0.6706], ["O", 0.1972, 0.961, 0.8441], ["O", 0.3597, 0.9869, 0.7255], ["Ga", 0.5987, 0.3258, 0.889], ["N", 0.8247, 0.4632, 0.7272], ["N", 0.4044, 0.7264, 0.7868], ["N", 0.1747, 0.1632, 0.7226], ["Hf", 0.6752, 0.5012, 0.7042], ["O", 0.4053, 0.2632, 0.8412], ["N", 0.4555, 0.6626, 0.9003], ["O", 0.949, 0.6282, 0.8339], ["O", 0.9907, 0.4667, 0.7775], ["Ga", 0.8272, 0.3491, 0.6912], ["O", 0.143, 0.2957, 0.7819], ["N", 0.2235, 0.3009, 0.9046], ["O", 0.8643, 0.6676, 0.7742], ["N", 0.1833, 0.8435, 0.9574], ["O", 0.0073, 0.329, 0.7246], ["Ga", 0.346, 0.3004, 0.9356], ["Ga", 0.013, 0.8517, 0.9406], ["O", 0.3272, 0.6673, 0.9621], ["Ga", 0.4765, 0.6542, 0.9424], ["O", 0.6704, 0.353, 0.9624], ["Ga", 0.3207, 0.6344, 0.8229], ["Hf", 0.7866, 0.2802, 0.7572], ["O", 0.0827, 0.1416, 0.8506], ["O", 0.1625, 0.833, 0.6673], ["O", 0.3415, 0.1696, 0.667], ["Hf", 0.3144, 0.2715, 0.7563], ["Hf", 0.0328, 0.3216, 0.9309], ["O", 0.6312, 0.5727, 0.8369], ["Ga", 0.1554, 0.9658, 0.7996], ["Ga", 0.9808, 0.6271, 0.7479], ["N", 0.8843, 0.1473, 0.9032], ["Hf", 0.0178, 0.1613, 0.7001], ["N", 0.9947, 0.4872, 0.9577], ["Ga", 0.1464, 0.6585, 0.9364], ["Ga", 0.0085, 0.8297, 0.6849], ["O", 0.6396, 0.8203, 0.9621], ["Hf", 0.821, 0.7289, 0.8134], ["Hf", 0.3369, 0.844, 0.7565], ["O", 0.8031, 0.1097, 0.7841], ["O", 0.1665, 0.3252, 0.9638], ["Hf", 0.8539, 0.8502, 0.7507], ["N", 0.9741, 0.9527, 0.7953], ["N", 0.42, 0.1949, 0.9068], ["O", 0.9875, 0.7997, 0.7256], ["O", 0.8358, 0.6709, 0.6685], ["N", 0.4987, 0.5014, 0.6709], ["N", 0.6731, 0.1657, 0.7193], ["Hf", 0.7734, 0.1962, 0.8658], ["O", 0.305, 0.4862, 0.735], ["O", 0.7746, 0.333, 0.9034], ["Hf", 0.4474, 0.8467, 0.8745], ["O", 0.6569, 0.5171, 0.9013], ["O", 0.4547, 0.4583, 0.7836], ["O", 0.3313, 0.156, 0.9631], ["O", 0.2543, 0.726, 0.8505], ["Hf", 0.4797, 0.1516, 0.6998], ["Hf", 0.8185, 0.5031, 0.9336], ["N", 0.4776, 0.3279, 0.7222], ["N", 0.1722, 0.3381, 0.6713], ["O", 0.2845, 0.8547, 0.9004], ["O", 0.4999, 0.8053, 0.7242], ["O", 0.5079, 0.0106, 0.7839], ["N", 0.2968, 0.4727, 0.8425], ["O", 0.8329, 0.156, 0.6689], ["O", 0.8589, 0.7954, 0.8601], ["O", 0.5132, 0.0064, 0.6683], ["O", 0.999, 0.9918, 0.6681], ["Ga", 0.5378, 0.6743, 0.6912], ["O", 0.564, 0.0066, 0.9063], ["Hf", 0.1705, 0.5238, 0.695], ["Hf", 0.9805, 0.1691, 0.8121], ["Hf", 0.5184, 0.1729, 0.8136], ["N", 0.66, 0.6726, 0.7247], ["O", 0.3389, 0.6613, 0.6684], ["O", 0.7994, 0.0227, 0.8433], ["Hf", 0.9201, 0.9977, 0.8786], ["Ga", 0.1335, 0.4384, 0.7586], ["N", 0.9302, 0.3142, 0.8365], ["Ga", 0.3338, 0.3233, 0.6902], ["N", 0.6967, 0.3258, 0.7931], ["O", 0.1451, 0.5141, 0.9079], ["O", 0.9953, 0.9975, 0.9613]]}, "definitions": "The barrier for holes is the channel's valence edge less the insulator's, and that for electrons is the insulator's conduction edge less the channel's. By our own rule, the glass's valence edge passes over one filled level for every 20 anions, which in oxides usually puts it 0.2 to 0.7 eV under the highest, and with nitrogen can put it further. Its conduction edge passes over up to as many empty levels that are spread over fewer than ten atoms.", "run_times": ["r²SCAN and HSE06 on the channel's crystal (8 atoms): 8 s on 16 vCPUs (Intel Xeon).", "melt, quench and vibrations of the glass with PET-MAD, 6 runs (110 atoms): 937 to 1,235 s each on 4 vCPUs (Intel Xeon).", "r²SCAN relaxation of the glass in the DFT code, 6 runs (110 atoms): 159 to 661 s each on 16 vCPUs (AMD EPYC, Intel Xeon).", "levels of the glass in the DFT code, once with HSE06 and twice with dielectric-dependent PBE0, 6 runs (110 atoms): 504 to 989 s each on 16 vCPUs (AMD EPYC, Intel Xeon).", "melt and quench of the insulator on the channel with PET-MAD, 10 runs (281 atoms): 1,004 to 1,650 s each on 16 vCPUs (AMD EPYC).", "r²SCAN relaxation of the stack in the DFT code, 10 runs (377 atoms): 273 to 536 s each on 16 vCPUs (AMD EPYC, Intel Xeon)."]}